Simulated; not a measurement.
{"formula": "Cr5Al8", "space_group": "I-43m", "property": "band gap", "method": {"name": "HSE06, without phonons or spin–orbit coupling", "program": "dft", "known_error": "In our tests HSE06 closed several narrow gaps, of up to 0.3 eV, and an optical one of 0.75 eV. A zero can also be false where the real crystal has a lower symmetry."}, "notes": ["The remaining notes are on the crystal's structure and ground state.", "r²SCAN puts the magnetic metals Cr, Fe and Co too low in energy beside many of their compounds, so one that has been made can seem unstable, most of all where that element is among its competing phases.", "r²SCAN can give a metal moments that are too large, or that the real one lacks, and can choose the wrong order.", "r²SCAN's large moments on Cr made several metals' volumes over 5% too large in our tests."], "values": {"band_gap_eV": 0.0}, "structure": {"cell": {"a": 9.129}, "sites": [["Cr", "8c", 0.1703, 0.1703, 0.1703], ["Cr", "12e", 0.3474, 0, 0], ["Al", "8c", 0.388, 0.388, 0.388], ["Al", "24g", 0.182, 0.182, 0.4718]], "relaxed_in": "r²SCAN", "starting_structure": "a calculated one from the Open Quantum Materials Database"}, "ground_state": {"method": "r²SCAN", "program": "dft", "energy_above_hull_meV_per_atom": 61, "band_gap_eV": 0.0, "magnetic_order": "antiferromagnetic"}, "run_times": {"this_property": ["HSE06 single point with band energies (52 atoms, 2×2×2 k-mesh, bands at 2 k-points, spin-polarised): 46 s on 32 vCPUs (AMD EPYC).", "HSE06 single point (52 atoms, 2×2×2 k-mesh, spin-polarised): 61 s on 16 vCPUs (Intel Xeon).", "Together these used 41 vCPU-minutes."]}}